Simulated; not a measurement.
{"material": "amorphous Si₆₂Ca₃₈ oxynitride with 22% N", "nominal_atomic_percent": {"Ca": 15.45, "N": 13.05, "O": 46.29, "Si": 25.21}, "how_its_cells_were_made": "The learned potential PET-MAD-S 1.6 cooled 6 melts of about 100 atoms (starting temperature 3800 to 4100 K) at 85 to 90 K/ps, with its pressure corrected to DFT's, to 45% of their starting temperature, and then to 300 K in a few ps. VASP, in r²SCAN+rVV10 without spin, then relaxed each glass's atoms and volume at 0 K. Springs kept the hot anions from pairing. So fast a quench leaves more disorder than a real glass has, and the composition may really crystallise or unmix.", "cell": "Number 3 of 6. One cell's values scatter about the glass's.", "atoms_in_the_cell": {"Ca": 16, "N": 14, "O": 49, "Si": 27}, "structure": {"method": "A learned potential's quench, last relaxed in r²SCAN+rVV10 by our DFT code.", "cubic_cell_side_angstrom": 11.369, "positions_angstrom": {"Ca": [[6.88, 4.43, 3.4], [4.42, 0.36, 6.51], [3.25, 3.53, 4.25], [3.94, 0.19, 10.03], [1.89, 3.65, 1.12], [7.07, 5.07, 10.45], [5.74, 7.92, 5.01], [9.62, 6.29, 1.76], [10.44, 7.43, 5.37], [11.34, 8.81, 1.99], [1.87, 2.43, 8.25], [9.95, 0.53, 3.09], [0.31, 4.29, 5.82], [8.57, 9.88, 11.14], [5.19, 9.79, 1.74], [7.57, 1.22, 8.24]], "N": [[0.15, 6.91, 9.05], [3.41, 8.52, 4.77], [1.66, 10.03, 11.32], [6.87, 8.25, 0.15], [0.64, 4.71, 10.72], [1.95, 2.42, 5.87], [10.26, 9.66, 6.36], [0.97, 9.24, 4.58], [6.46, 8.5, 8.71], [1.32, 6.38, 5.02], [4.46, 9.29, 10.82], [6.47, 2.85, 9.52], [5.22, 6.47, 10.11], [6.84, 8.41, 2.91]], "O": [[9.63, 5.44, 5.98], [2.45, 8.44, 9.35], [5.25, 0.45, 2.59], [9.51, 7.95, 3.38], [0.22, 9.58, 8.99], [7.43, 2.99, 0.61], [6.22, 1.63, 6.46], [3.45, 5.28, 0.37], [7.64, 3.75, 6.33], [2.57, 7.67, 0.66], [0.51, 11.14, 2.12], [5.23, 1.56, 0.21], [2.75, 0.05, 4.54], [9.82, 4.1, 0.95], [10.08, 2.72, 10.16], [0.8, 4.4, 7.99], [0.33, 6.61, 2.44], [9.6, 1.5, 1.04], [7.11, 5.97, 5.09], [5.6, 11.13, 8.54], [10.68, 0.04, 10.5], [3.85, 2.84, 2.2], [7.8, 10.52, 7.34], [8.98, 7.85, 9.13], [0.04, 0.45, 4.83], [3.07, 0.66, 1.03], [7.64, 5.99, 7.78], [1.48, 8.13, 6.98], [4.04, 3.93, 9.75], [5.52, 9.7, 6.35], [10.17, 7.82, 0.07], [4.94, 7.11, 1.79], [0.75, 1.95, 0.33], [5.41, 3.56, 4.77], [7.32, 5.89, 1.59], [4.02, 1.82, 8.39], [8.12, 8.15, 6.56], [2.76, 9.88, 2.42], [1.37, 11.09, 6.63], [9.46, 5.5, 10.23], [8.21, 10.0, 4.63], [8.61, 2.93, 3.03], [9.0, 10.09, 2.08], [1.72, 0.47, 9.33], [7.58, 0.6, 10.6], [1.12, 4.22, 3.42], [2.88, 5.95, 2.77], [2.6, 5.91, 9.23], [5.2, 3.93, 7.36]], "Si": [[0.21, 10.33, 5.7], [7.76, 7.59, 8.08], [6.24, 9.9, 7.76], [4.98, 3.07, 8.74], [8.34, 9.09, 3.21], [1.57, 0.9, 5.44], [0.77, 10.75, 9.98], [8.64, 9.7, 6.19], [6.09, 3.2, 6.17], [10.45, 4.23, 10.76], [3.49, 6.55, 1.39], [10.71, 1.53, 11.18], [5.66, 8.12, 10.29], [8.82, 2.88, 1.47], [3.88, 5.51, 10.13], [1.92, 10.94, 1.4], [2.85, 8.82, 10.88], [1.33, 5.83, 3.41], [2.57, 9.81, 4.07], [6.6, 7.37, 1.57], [6.7, 1.91, 10.91], [1.05, 5.41, 9.23], [1.07, 8.26, 8.54], [4.42, 1.44, 1.68], [1.95, 7.9, 5.4], [10.12, 7.07, 10.0], [8.04, 5.34, 6.25]]}}, "density": {"method": "The volume that VASP's r²SCAN+rVV10 gave after the learned potential's quench.", "known_error": "It was 4% from the measured density (root mean square) in 45 oxide glasses and dense films.", "g_per_cm3": 2.69}, "thermal_conductivity": {"method": "Calculated by the harmonic theory of Allen and Feldman, in r²SCAN+rVV10 without spin, by our plane-wave PAW DFT code. That relaxed the cell's atoms again at its volume, to 0.003 eV/Å, and found its force constants by perturbation theory, at 500 eV and Γ. They were interpolated to 4×4×4 wavevectors, with the long-ranged forces of the Born charges. A mode's diffusivity sums its couplings to the others by the heat flux, and we gave that sum's delta function a Gaussian's standard deviation of 1.3 meV, which is four spacings of the lower half of the modes. The modes have Bose–Einstein statistics, and the structure is frozen at every temperature. Anharmonicity, the long free paths of sound waves, any electrons' heat and a film's interfaces are left out.", "known_error": "It usually reads low, and it failed its check on films. For about 55 bulk oxide glasses at room temperature, it gave a median 0.8 of the measured value, and 0.65 to 1.1 for eight in ten. About a quarter of those were measured as diffusivities, which we multiplied by our own heat capacities. For 19 oxide and nitride films the median was 0.8 too, but that range was 0.5 to 1.6, and it predicted the changes between one laboratory's films no better than assuming none. In–Zn and In–Ga–Zn oxides read 0.45 to 0.75, and no oxide of Hf or Zr could be checked. Other temperatures are nearly unchecked, and the cold values can be much lower still, as Si₃N₄'s was at 100 K.", "at_300_k_w_per_m_k": 0.808, "along_x_y_and_z_at_300_k_w_per_m_k": [0.809, 0.859, 0.757], "by_temperature_w_per_m_k": {"100 K": 0.42, "150 K": 0.578, "200 K": 0.683, "250 K": 0.755, "300 K": 0.808, "400 K": 0.88, "500 K": 0.924, "600 K": 0.952}}, "dielectric_response": {"method": "Perturbation theory in r²SCAN+rVV10 by our DFT code, on a shifted 2×2×2 mesh, with the ions' part from the harmonic modes at Γ. One soft mode can dominate that part in a cell.", "known_error": "These weren't themselves checked against measurements. In 356 oxide cells both constants were a median 2% above those of a method in VASP, whose static constant erred by about 25% against measured oxides. That one was 1.6 to 1.8 times too high for five of nine films with much La or Zr, and only 0.4 to 0.6 of the four highest measured constants, those of Nb₂O₅, SrTa₂O₆, LaLuO₃ and a bismuth borate.", "electronic_dielectric_constant": 2.82, "static_dielectric_constant": 8.25, "mean_born_charges_e": {"Ca": 2.34, "N": -2.13, "O": -1.82, "Si": 3.02}}, "run_times": ["r²SCAN+rVV10 relaxation, perturbation theory with a field and Allen–Feldman sums in our DFT code (106 atoms): 520 s on 16 vCPUs (AMD EPYC)."]}